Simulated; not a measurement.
{"formula": "MgCr4S8", "space_group": "R3m", "property": "magnetic moments under pressure", "method": {"name": "r²SCAN, from cells of slightly less and more volume with the shape and atoms relaxed, at 0 K", "program": "dft", "known_error": "In our tests of r²SCAN on three strongly magnetic metals, the net moment's fall with pressure was within 12% of the measured one in two of them, but three times too small in YFe₂, and in 29 crystals whose d ln m/d ln V was 1 or more, another meta-GGA found no magnetic order in half, and typically differed by a factor of two in the rest."}, "notes": ["The remaining notes are on the crystal's structure and ground state.", "Without a U, r²SCAN can turn an insulating sulfide or selenide with moments into a metal, as r²SCAN did GaV₄S₈ in our tests, though most such metals had no gap in HSE06 either.", "r²SCAN can give a metal moments that are too large, or that the real one lacks, and can choose the wrong order."], "caution": "The crystal's structure or ground state is in some doubt; see the notes after the results.", "structure": {"cell": {"a": 6.935, "c": 17.143}, "sites": [["Mg", "3a", 0, 0, 0], ["Cr", "3a", 0, 0, 0.4985], ["Cr", "9b", 0.1726, 0.8274, 0.3341], ["S", "3a", 0, 0, 0.2654], ["S", "3a", 0, 0, 0.7484], ["S", "9b", 0.1573, 0.8427, 0.585], ["S", "9b", 0.175, 0.825, 0.0809]], "relaxed_in": "r²SCAN", "starting_structure": "a calculated one from the Materials Project"}, "values": {"log_moment_slope_with_log_volume": 0.53, "hydrostatic_bulk_modulus_GPa": 60.2}, "ground_state": {"method": "r²SCAN", "program": "dft", "energy_above_hull_meV_per_atom": 94, "magnetic_order": "ferromagnetic"}, "notes_on_the_results": {"notes": ["With 2% less and more volume (steps of 0.02 in ln V), and the shape and atoms relaxed, in the same magnetic order, the pressure changes by +1.26 and −1.14 GPa, which is a bulk modulus of 60.2 GPa. Each 1% of volume changes a by 0.30% and c by 0.40%.", "The integral of the spin density's size, which is 1.06 μB per atom, changes by −1.04% when squeezed and by +1.08% when stretched, so d ln m/d ln V is 0.53. The net moment doesn't change.", "The remaining notes are on the crystal's structure and ground state.", "Another structure of this formula, one from the Materials Project in space group F-43m, lies 13 meV per atom below the crystal."]}, "run_times": {"this_property": ["r²SCAN relaxation in a fixed cell, 7 runs (13 atoms, 7×7×7 k-mesh, spin-polarised): from 19 s (3 steps) to 70 s (5 steps) on 16 vCPUs, summing to 4.5 min."]}}